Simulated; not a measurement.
{"formula": "K2Sn(NH2)6", "space_group": "R-3", "property": "phonon spectrum", "method": {"name": "harmonic phonons by finite displacements in r²SCAN", "program": "The DFT code for the forces and phonopy 4.13 for the interpolation, with our own scripts for the force constants and sums", "known_error": "In our tests of r²SCAN on insulators without moments, the highest optical frequency at Γ, without any longitudinal shift, was typically 1.3% from the measured one (91 crystals) and the entropy at 298 K 1.2% (62), with nine in ten within about 6 and 4%, but one soft polar mode was 30% too low."}, "notes": ["The force constants are from frozen waves at 4 distinct wavevectors, on a superlattice that is at least 12 Å across.", "The LO–TO splitting is from Born charges and ε∞ found by perturbation theory with r²SCAN.", "The sums over the modes are given whether or not the crystal survives to each temperature, and leave out anharmonicity and thermal expansion.", "An instability between the calculated wavevectors could be missed, as could a weak one to a uniform strain.", "The Debye temperature is that of a Debye spectrum with the same mean frequency, and can lie far from the usual one, which rests on the sound waves.", "The dispersion's lines are in the reciprocal axes of the conventional cell, and run from Γ up to the wave that doubles the primitive cell. A point with * is interpolated, which is least sure for the lowest branches, and can make a real mode imaginary. At ζ = 0 the longitudinal modes have their shift for that direction.", "Wavevectors q are in the reciprocal axes of the conventional cell.", "The values leave out spin–orbit coupling.", "The remaining notes are on the crystal's structure and ground state.", "The gap in r²SCAN is typically 20 to 30% too narrow, by our tests."], "caution": "Some of these results are doubtful; see the notes after them.", "structure": {"cell": {"a": 6.317, "c": 20.026}, "sites": [["K", "6c", 0, 0, 0.178], ["Sn", "3a", 0, 0, 0], ["N", "18f", 0.003, 0.2795, 0.0657], ["H", "18f", 0.0421, 0.7636, 0.2957], ["H", "18f", 0.0692, 0.5534, 0.2584]], "relaxed_in": "r²SCAN", "starting_structure": "a calculated one from the Materials Project"}, "values": {"has_imaginary_modes": null, "highest_frequency_cm-1": 3507, "optical_frequencies_at_gamma_cm-1": [99, 99, 102, 118, 118, 144, 144, 149, 150, 184, 184, 200, 240, 240, 244, 254, 254, 279, 313, 313, 356, 356, 356, 374, 374, 421, 424, 424, 433, 467, 661, 661, 683, 683, 712, 723, 771, 788, 788, 795, 795, 838, 1535, 1540, 1540, 1544, 1544, 1567, 3414, 3415, 3415, 3416, 3418, 3418, 3503, 3503, 3505, 3506, 3506, 3506], "frequencies_at_zone_boundary_cm-1": {"q = (1/2, 0, 1/2)": [25, 44, 72, 74, 93, 104, 110, 118, 131, 145, 148, 166, 181, 190, 194, 238, 244, 254, 254, 267, 272, 320, 331, 340, 370, 376, 381, 389, 392, 421, 431, 452, 466, 663, 677, 681, 688, 692, 716, 771, 772, 794, 802, 821, 830, 1531, 1538, 1543, 1551, 1552, 1569, 3415, 3415, 3415, 3416, 3417, 3417, 3503, 3504, 3504, 3506, 3506, 3507], "q = (0, 1/2, 1)": [47, 61, 63, 76, 79, 98, 117, 118, 129, 146, 160, 166, 179, 190, 192, 237, 244, 252, 260, 264, 272, 308, 320, 340, 369, 382, 388, 393, 399, 424, 427, 446, 467, 656, 671, 683, 688, 712, 712, 768, 772, 796, 801, 814, 840, 1531, 1539, 1543, 1549, 1552, 1568, 3415, 3415, 3416, 3416, 3417, 3417, 3503, 3503, 3504, 3506, 3506, 3507], "q = (0, 0, 3/2)": [53, 53, 58, 58, 84, 112, 114, 114, 137, 159, 159, 159, 186, 186, 193, 244, 244, 248, 251, 251, 283, 304, 304, 354, 354, 363, 386, 386, 422, 422, 444, 450, 471, 663, 663, 674, 674, 710, 756, 779, 794, 794, 795, 795, 839, 1535, 1540, 1540, 1543, 1543, 1567, 3414, 3415, 3415, 3415, 3418, 3418, 3503, 3503, 3505, 3506, 3506, 3506]}, "dispersion_cm-1": {"(ζ, 0, 0)": {"ζ = 0": [0, 0, 0, 99, 102, 106, 118, 118, 144, 144, 149, 150, 184, 185, 200, 240, 244, 252, 254, 254, 279, 313, 338, 356, 356, 356, 374, 374, 421, 424, 433, 458, 467, 661, 661, 683, 697, 712, 723, 771, 788, 788, 795, 797, 838, 1535, 1540, 1544, 1544, 1545, 1567, 3414, 3415, 3415, 3416, 3418, 3418, 3503, 3503, 3505, 3506, 3506, 3506], "ζ = 3/4*": [34, 48, 70, 73, 85, 99, 112, 123, 130, 151, 157, 162, 185, 188, 191, 242, 242, 249, 254, 261, 276, 309, 314, 346, 361, 377, 382, 388, 409, 426, 437, 445, 469, 662, 665, 676, 684, 708, 734, 774, 782, 791, 802, 806, 838, 1532, 1540, 1541, 1547, 1549, 1568, 3415, 3415, 3415, 3416, 3417, 3417, 3503, 3503, 3504, 3506, 3506, 3507], "ζ = 3/2": [47, 61, 63, 76, 79, 98, 117, 118, 129, 146, 160, 166, 179, 190, 192, 237, 244, 252, 260, 264, 272, 308, 320, 340, 369, 382, 388, 393, 399, 424, 427, 446, 467, 656, 671, 683, 688, 712, 712, 768, 772, 796, 801, 814, 840, 1531, 1539, 1543, 1549, 1552, 1568, 3415, 3415, 3416, 3416, 3417, 3417, 3503, 3503, 3504, 3506, 3506, 3507]}, "(ζ, ζ, 0)": {"ζ = 0": [0, 0, 0, 99, 102, 106, 118, 118, 144, 144, 149, 150, 184, 185, 200, 240, 244, 252, 254, 254, 279, 313, 338, 356, 356, 356, 374, 374, 421, 424, 433, 458, 467, 661, 661, 683, 697, 712, 723, 771, 788, 788, 795, 797, 838, 1535, 1540, 1544, 1544, 1545, 1567, 3414, 3415, 3415, 3416, 3418, 3418, 3503, 3503, 3505, 3506, 3506, 3506], "ζ = 1/3*": [40, 56, 64, 74, 89, 96, 109, 124, 130, 146, 156, 162, 183, 190, 192, 240, 245, 247, 261, 264, 273, 317, 323, 342, 372, 376, 380, 389, 402, 421, 437, 440, 465, 666, 671, 674, 691, 701, 715, 754, 789, 795, 796, 823, 832, 1531, 1541, 1542, 1545, 1563, 1563, 3415, 3415, 3415, 3416, 3416, 3417, 3503, 3504, 3504, 3506, 3506, 3507], "ζ = 1/2": [47, 61, 63, 76, 79, 98, 117, 118, 129, 146, 160, 166, 179, 190, 192, 237, 244, 252, 260, 264, 272, 308, 320, 340, 369, 382, 388, 393, 399, 424, 427, 446, 467, 656, 671, 683, 688, 712, 712, 768, 772, 796, 801, 814, 840, 1531, 1539, 1543, 1549, 1552, 1568, 3415, 3415, 3416, 3416, 3417, 3417, 3503, 3503, 3504, 3506, 3506, 3507]}, "(0, 0, ζ)": {"ζ = 0": [0, 0, 0, 99, 99, 102, 118, 118, 144, 144, 149, 164, 184, 184, 201, 240, 240, 254, 254, 255, 279, 313, 313, 356, 356, 374, 374, 396, 421, 424, 424, 450, 467, 661, 661, 683, 683, 723, 749, 771, 788, 788, 795, 795, 843, 1535, 1540, 1540, 1544, 1544, 1567, 3414, 3415, 3415, 3416, 3418, 3418, 3503, 3503, 3505, 3506, 3506, 3506], "ζ = 3/4*": [27, 27, 54, 84, 84, 113, 117, 117, 135, 151, 151, 168, 186, 186, 197, 242, 242, 251, 253, 253, 281, 309, 309, 355, 355, 376, 380, 380, 424, 424, 436, 450, 469, 661, 661, 679, 679, 716, 753, 776, 791, 791, 796, 796, 841, 1535, 1540, 1540, 1544, 1544, 1567, 3414, 3415, 3415, 3415, 3418, 3418, 3503, 3503, 3505, 3506, 3506, 3506], "ζ = 3/2": [53, 53, 58, 58, 84, 112, 114, 114, 137, 159, 159, 159, 186, 186, 193, 244, 244, 248, 251, 251, 283, 304, 304, 354, 354, 363, 386, 386, 422, 422, 444, 450, 471, 663, 663, 674, 674, 710, 756, 779, 794, 794, 795, 795, 839, 1535, 1540, 1540, 1543, 1543, 1567, 3414, 3415, 3415, 3415, 3418, 3418, 3503, 3503, 3505, 3506, 3506, 3506]}}, "density_of_states": {"bin_width_cm-1": 200, "percent_of_modes": [24, 21, 8, 15, 4, 0, 0, 10, 0, 0, 0, 0, 0, 0, 0, 0, 0, 19]}, "mean_frequency_cm-1": 1075, "mean_frequency_by_element_cm-1": {"K": 121, "Sn": 162, "N": 467, "H": 1614}, "debye_temperature_of_the_mean_frequency_K": 2062, "widest_gap_cm-1": 1845, "branch_groups": [{"branches": 12, "range_cm-1": [0, 168], "kinetic_energy_percent": {"K": 46, "N": 30, "Sn": 16}}, {"branches": 3, "range_cm-1": [179, 201], "kinetic_energy_percent": {"N": 60, "H": 26}}, {"branches": 6, "range_cm-1": [237, 283], "kinetic_energy_percent": {"N": 64, "H": 27}}, {"branches": 11, "range_cm-1": [304, 458], "kinetic_energy_percent": {"N": 50, "H": 45}}, {"branches": 1, "range_cm-1": [465, 471], "kinetic_energy_percent": {"N": 92}}, {"branches": 12, "range_cm-1": [656, 843], "kinetic_energy_percent": {"H": 90}}, {"branches": 6, "range_cm-1": [1530, 1569], "kinetic_energy_percent": {"H": 92}}, {"branches": 6, "range_cm-1": [3414, 3418], "kinetic_energy_percent": {"H": 96}}, {"branches": 6, "range_cm-1": [3503, 3507], "kinetic_energy_percent": {"H": 92}}], "zero_point_energy_meV_per_atom": 199.9, "vibrational_free_energy_meV_per_atom": {"50 K": 200, "100 K": 198, "200 K": 190, "298 K": 177, "600 K": 112, "1000 K": -16}, "vibrational_entropy_J_per_K_mol_atoms": {"50 K": 1.6, "100 K": 4.6, "200 K": 10.3, "298 K": 15.1, "600 K": 25.8, "1000 K": 35.2}, "isochoric_heat_capacity_J_per_K_mol_atoms": {"50 K": 2.7, "100 K": 6.0, "200 K": 10.6, "298 K": 13.3, "600 K": 17.2, "1000 K": 19.6}, "isochoric_specific_heat_at_298_K_J_per_g_K": 0.953, "mean_on_site_force_constant_N_per_m": {"K": 42, "Sn": 355, "N": 554, "H": 255}, "rms_displacement_along_one_axis_at_298_K_Å": null, "rms_displacement_along_one_axis_at_0_K_Å": null, "rms_displacement_by_axis_at_298_K_Å": null}, "ground_state": {"method": "r²SCAN", "program": "dft", "energy_above_hull_meV_per_atom": 0, "magnetic_order": "none"}, "notes_on_the_results": {"notes": ["The optical frequencies at Γ are without the shift of the longitudinal modes, which takes none above the highest.", "The zone's boundary is listed only where a wave doubles the cell. The softest mode there has 42% of its kinetic energy on Sn, 27% on N and 26% on K.", "A mode at Γ or on the zone's boundary is too soft, beside the calculation's noise, to be sure of its frequency or that it's real, so the displacements are unsettled and may be far off, and the sums at 50 to 200 K are less sure than the rest."]}, "run_times": {"this_property": ["r²SCAN single point (21 atoms, 128 k-points): 14 s on 4 vCPUs (AMD EPYC).", "r²SCAN single point, 101 runs: from 9 s (21 atoms, 128 k-points) to 30 s (42 atoms, 64 k-points) on 16 vCPUs, summing to 33 min.", "r²SCAN DFPT permittivity and Born charges with their ground state (21 atoms, 81 k-points, further k-points of its own for the field's response): 11 s on 16 vCPUs (AMD EPYC).", "phonopy, phonon spectrum and thermal properties from given force constants (21 atoms): 10 s on 4 vCPUs (AMD EPYC).", "phonopy, phonon density of states from given force constants (21 atoms): 5 s on 4 vCPUs (AMD EPYC).", "phonopy, phonon dispersion from given force constants (21 atoms): 1 s on 4 vCPUs (AMD EPYC).", "Together these used 8.8 vCPU-hours."]}}